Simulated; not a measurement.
{"formula": "LiAlTe2", "space_group": "I-42d", "property": "point defect", "of": {"defect": "Li on Al's site"}, "method": {"name": "r²SCAN+rVV10 supercell at one k-point, searched from several starting structures in PBEsol, corrected for its size, and set against HSE06's band edges", "program": "VASP 6.6.1, with our DFT code for the band edges and the permittivity, and pydefect 0.10.1 for the correction"}, "notes": ["Charges from +4 to −2 were calculated, in a supercell of 48 atoms whose images lie 11.6 Å apart. There, at one mean-value k-point, away from Γ, VASP relaxed 23 defect structures with PBEsol, and then, with r²SCAN+rVV10, the best at each charge that the defect held. A relaxation stops, often at its first step in the second functional, once it is predicted to gain under 4 meV more in the first or 8 meV in the second, and that gain is counted. One that runs out of steps may have up to 50 meV left. The size correction (after Kumagai and Oba) uses a static permittivity of 7.4 to 8.0 by axis.", "This Li has no valence electron left to give once the defect's charge is −2, so at 0 the further holes are on the host's atoms. Only the nearest neighbours are listed, so longer bonds may be left out.", "The remaining notes are on the crystal's structure and ground state.", "The gap in r²SCAN+rVV10 is typically 20 to 30% too narrow, by our tests.", "With spin–orbit coupling a gap in r²SCAN+rVV10 is usually too narrow, so it needn't be nearer the real one than the gap without."], "caution": "Some of these results are doubtful; see the notes after them.", "values": {"stable_charges": null, "transition_levels": null, "formation_energy_with_fermi_level_at_valence_band_top_eV": null, "formation_energy_with_fermi_level_in_mid_gap_eV": null}, "structure": {"cell": {"a": 6.35, "c": 11.766}, "sites": [["Li", "4a", 0, 0, 0], ["Al", "4b", 0, 0, 0.5], ["Te", "8d", 0.2669, 0.25, 0.125]], "relaxed_in": "r²SCAN+rVV10", "starting_structure": "a measured one from the Crystallography Open Database"}, "ground_state": {"method": "r²SCAN+rVV10", "program": "our DFT code", "energy_above_hull_meV_per_atom": 0, "magnetic_order": "none"}, "notes_on_the_results": {"notes": ["The band edges are HSE06's, by our DFT code, 3.1 eV apart. Aligned by the mean electrostatic potential, HSE06's valence-band top lies 0.28 eV below r²SCAN+rVV10's, and its conduction-band bottom 0.15 eV above r²SCAN+rVV10's, whose gap is 2.66 eV with the supercell's settings. These values leave out spin–orbit coupling, which narrows the ground state's gap by 0.22 eV. Unless it is said below, a deep level stays put while those edges move, so its depth changes by that edge's shift.", "The defect's levels aren't settled, since at a charge of +4 and +3 the whole cell rearranged. Started from the same rearrangement, the perfect supercell gains nothing that matters in PBEsol, so the rearrangement is the defect's own, and reaches too far for this cell.", "The study goes on without counting those runs of the defect, so none of the numbers below is settled. That leaves no calculated state at a charge of +4 and +3, though one there may be stable. It may lie far lower, so any formation energy below may be far too high, and any charge beyond those that were calculated is a guess. As the Fermi level rises through the gap, the defect's charge goes from 0 to −1, then −2. (0/−1) isn't settled: it comes out 0.70 eV above the valence-band top and 2.38 eV below the conduction-band bottom, but would move towards the trapped hole's level by as much as that one is too deep. The crossing (0/−2) doesn't depend on that, and lies 0.99 eV above the valence-band top. (−1/−2) lies 1.28 eV above the valence-band top and 1.80 eV below the conduction-band bottom: its hole traps itself on a single Te (one with 1 Al and 3 Li neighbours). That comes from the closed shell's own orbital, counted from the band edge, which avoids the self-interaction that spreads such a carrier. This level moves with that edge, so HSE06's shift is no part of its depth.", "At a charge of −2, it has 4 Te at 2.68 Å, where Al had 4 Te at 2.62 Å. At a charge of 0, it has 4 Te at 2.56 to 2.81 Å, where Al had 4 Te at 2.62 Å, and lies 0.6 Å off the site, and 2 Te atoms have moved 0.8 Å off their sites, and two Te have formed a bond of 2.81 Å. At a charge of −1 the defect has the trapped hole. 61% of its orbital is on one Te, with 11% on another Te nearby. The first Te's bond to Al, of 2.53 Å, lengthens by 0.07 Å, and its 3 bonds to Li, of 2.67 Å, lengthen by between 0.08 and 0.44 Å. The Te moves 0.30 Å relative to those neighbours.", "Formation energy, not settled: 0.73 eV with the Fermi level in mid-gap (1.83 eV at the valence-band top and −2.35 eV at the conduction-band bottom), under the conditions of growth that favour the defect most, with chemical potentials, counted from the elements at 0 K, of −1.77 eV for Li and −1.54 eV for Al, in equilibrium with elemental Te and solid Li₂Te from the Materials Project. Under the conditions that favour it least, it costs 1.31 eV more. Where the energy is below zero, the defect would form until it had moved the Fermi level.", "At a charge of −1 the defect can capture an electron from the conduction-band bottom, which frees 1.80 eV. Its luminescence isn't settled, since its levels aren't, so these numbers are only for information. The atoms then move, by 4.3 amu^½ Å in mass-weighted distance, and give 0.44 eV to phonons, so the emission peaks at 1.36 eV. Of that relaxation, 0.09 eV is the correction for the cell's size, mostly for the ions' polarisation beyond it. The motion and its forces are only those within the cell. By the forces that set off that motion, the phonons' mean energy is 30 meV, and so the Huang–Rhys factor is 15. That makes the band 0.27 eV wide at half its height in the cold, and 0.37 eV at 300 K. The two states' parabolas cross 1.1 eV up, which is the classical barrier to capture without light. Any error in HSE06's gap passes into these energies.", "At a charge of +4, +3 and +2 at least one starting structure didn't settle, or rearranged the whole cell, and is left out. At a charge of +1, r²SCAN+rVV10's own state would be stable. It is left out, since this method can't put a further hole's energy on the same footing as the trapped first one's, so the defect may well turn positive.", "These further numbers aren't settled. States at a charge of +2 and +1 aren't counted, since this method can't put a further, loosely held hole on the same footing as the trapped first one. States at a charge of +4 and +3 aren't counted, since the whole cell rearranged. If they are counted, then by r²SCAN+rVV10's own states, at +4, +3, +2, +1, 0, −1 and −2, without the trapped one, (+2/+1) lies 0.21 eV above the valence-band top, (+1/0) lies 0.36 eV above the valence-band top, the uncounted state at a charge of +4 misses being stable by 0.58 eV and the uncounted state at a charge of +3 misses being stable by 0.03 eV."], "on_the_method": {"known_error": "This sort of defect wasn't checked systematically, but donors' levels deeper than 0.1 eV were 0.4 eV from measured ones on average, and anion vacancies' 0.6 eV; formation energies were 0.5 eV off for Schottky and Frenkel pairs, nearly all in halides, and a like calculation of neutral oxygen vacancies was 0.8 eV off."}}, "run_times": {"this_property": ["Our DFT code, r²SCAN single point, 2 runs (8 atoms): 8 s (36 k-points) and 10 s (200 k-points) on 4 vCPUs (AMD EPYC).", "Our DFT code, r²SCAN single point with band energies, 2 runs (8 atoms, 36 k-points): 7 s (bands at 10 k-points) and 14 s (bands at 49 k-points) on 4 vCPUs (AMD EPYC).", "Our DFT code, HSE06 single point with band energies (8 atoms, 75 k-points, bands at 4 k-points): 49 s on 16 vCPUs (AMD EPYC).", "Our DFT code, r²SCAN single point with band energies (8 atoms, 75 k-points, bands at 4 k-points): 7 s on 4 vCPUs (AMD EPYC).", "Our DFT code, r²SCAN DFPT Γ-point phonons, permittivity and Born charges with their ground state (8 atoms, 75 k-points, further k-points of its own for the field's response): 36 s on 16 vCPUs (AMD EPYC).", "pydefect, finite-size charge corrections, 30 runs: 2 to 5 s each on 4 vCPUs (AMD EPYC), summing to 81 s.", "Its runs, timed or not, include those on the perfect crystal, and any on an element, but not those behind its hull of competing phases."]}}